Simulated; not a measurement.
{"formula": "BaYCo4O7", "space_group": "Cmc2_1", "property": "magnetic ordering temperature, exchange couplings and magnons", "method": {"name": "r²SCAN linear response, with a classical Monte Carlo", "program": "The DFT code and UppASD 6.0.2"}, "notes": ["These values belong to the calculated collinear order, which may well not be the real one, and another order would have others.", "The spins are turned slightly, with all the electrons free to relax, and the energy is mapped on E = −Σ J e·e over pairs of unit vectors, so a positive J favours parallel spins.", "The response leaves out the U with which the crystal was relaxed.", "The model leaves out anisotropy, which can hold a collinear order against a small gain.", "The Curie–Weiss temperature is much rougher than an ordering temperature, and can have the wrong sign where couplings compete.", "A coupling's neighbours are the number of such pairs that an atom of its first site has, on average.", "An element's sites are numbered as they come in the structure.", "The remaining notes are on the crystal's structure and ground state.", "In our tests on oxides, the gap in r²SCAN with a U missed measured ones by 0.5 eV on average, and was about as often too wide as too narrow.", "r²SCAN+U can choose the wrong magnetic order, or give one to a crystal that really has none.", "With a U, an order of the d orbitals can distort a crystal far more than it really does."], "caution": "Some of these results are doubtful; see the notes after them.", "structure": {"cell": {"a": 6.335, "b": 10.946, "c": 10.29}, "sites": [["Ba", "4a", 0, 0.1832, 0], ["Y", "4a", 0, 0.1534, 0.3687], ["Co", "4a", 0, 0.3411, 0.6764], ["Co", "4a", 0, 0.4985, 0.4387], ["Co", "8b", 0.2457, 0.098, 0.6917], ["O", "4a", 0, 0.0327, 0.7811], ["O", "4a", 0, 0.3354, 0.4851], ["O", "4a", 0, 0.4923, 0.2555], ["O", "8b", 0.2299, 0.4118, 0.0014], ["O", "8b", 0.2351, 0.2286, 0.2298]], "relaxed_in": "r²SCAN+U (U = 2.3 eV on Co)", "starting_structure": "a measured one from the Crystallography Open Database"}, "values": {"neel_temperature_K": null, "mean_field_temperature_K": null, "curie_weiss_temperature_K": -358, "model_keeps_the_order": false, "magnon_bandwidth_meV": null, "mean_spins_with_what_they_induce_μB": {"Co2": 3.62, "Co3": 2.88, "Co1": 2.81}, "chief_couplings": [{"pair": "Co2–Co1", "distance_Å": 2.99, "neighbours": 1, "spins": "opposed", "J_meV": -22.9}, {"pair": "Co2–Co1", "distance_Å": 3.22, "neighbours": 1, "spins": "opposed", "J_meV": -26.6}, {"pair": "Co3–Co1", "distance_Å": 3.09, "neighbours": 1, "spins": "opposed", "J_meV": -19.2}, {"pair": "Co3–Co3", "distance_Å": 3.11, "neighbours": 1, "spins": "parallel", "J_meV": -15.1}, {"pair": "Co3–Co3", "distance_Å": 3.22, "neighbours": 1, "spins": "parallel", "J_meV": -18.8}, {"pair": "Co2–Co3", "distance_Å": 3.19, "neighbours": 2, "spins": "opposed", "J_meV": -11.7}, {"pair": "Co2–Co3", "distance_Å": 3.25, "neighbours": 2, "spins": "opposed", "J_meV": -10.8}]}, "measured": ["Measured on YBaCo4O7 (trigonal, P31c): Curie-Weiss temperature -500 K (single crystal, approximate; Curie-Weiss fit above 313 K, oxygen-stoichiometric, magnetic susceptibility)."], "ground_state": {"method": "r²SCAN+U", "program": "dft", "energy_above_hull_meV_per_atom": 7, "magnetic_order": "antiferromagnetic"}, "notes_on_the_results": {"notes": ["In this calculation it is an insulator, with a gap of 0.21 eV. That is judged on a k-mesh, between whose points so narrow a gap may close. The moments on O4 (0.12 μB), O2 (0.13 μB) and O1 (0.18 μB) count as induced, and not as spins. Induced moments are by Hirshfeld's partitioning.", "All of one atom's couplings add up to: Co2 +103, Co3 +1.81, Co1 +70.9 meV. In such a sum each counts as positive where it favours this order. The model fades them out between 7 and 14 Å, and each sum is of the faded ones, though the chief couplings are given whole. In the model, parallel spins lie 69 meV per spin above this order, with the structure held.", "Cooled in UppASD, the model ends in a spiral or canted state, 4.5 meV per spin below this order. That gain is 16.7% of the cooled state's energy. In that state the Co3–Co3 pairs at 3.11 Å that are parallel in this order have a mean cosine of −0.20, and the Co3–Co3 pairs at 3.22 Å that are parallel in this order have a mean cosine of −0.67.", "In a classical Monte Carlo (UppASD) the cooled state orders at 67 K, against 252 K in mean field. Since that state isn't the collinear order that was calculated, neither of its temperatures is given as a value. Couplings from small turns may not hold so far from the calculated order, so they suggest only that turning some spins would lower it.", "The response is on a k-mesh of 54 points, with a smearing of 0.05 eV.", "With the same couplings, quantum spins that all had one S would have mean-field and Curie–Weiss temperatures (S + 1)/S times as large as these classical ones. But the model's moments differ in size, and if the real spins do too, no such factor holds.", "The remaining notes are on the crystal's structure and ground state.", "The crystal's relaxation began in space group P6_3mc with 26 atoms in the primitive cell, and didn't keep that symmetry."]}, "run_times": {"this_property": ["r²SCAN single point (52 atoms, 24 k-points, spin-polarised, light settings): 84 s on 16 vCPUs (AMD EPYC).", "r²SCAN single point with exchange couplings (52 atoms, 54 k-points, spin-polarised): 5.4 min on 60 vCPUs (Intel Xeon).", "UppASD, classical Heisenberg Monte Carlo temperature scan with the model's ground state (16 spins and 2,084 couplings per cell, supercells of some thousands of spins): 6.3 min on 2 vCPUs (AMD EPYC).", "Together these used 6.0 vCPU-hours."]}}